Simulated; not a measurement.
{"formula": "Ti5NbSn2", "space_group": "I4/mmm", "property": "optical response and colour of a metal", "method": {"name": "r²SCAN", "program": "dft", "known_error": "In our tests on 21 metals, its reflectance near 633 nm missed the measured one by 4 percentage points in the median, but by 19 to 28 in copper, TiN and AuAl₂, and in an earlier test by 38 in VN."}, "notes": ["The spectrum is that of independent particles, without local fields or spin–orbit coupling. The free electrons' damping isn't calculated, but taken as 0.1 eV. The transitions between bands are smeared by 0.1 eV, and their lifetimes, which would smooth peaks and dips, are left out.", "A reflectance is a flat surface's at normal incidence, and the colour is that of its mirror reflection in daylight. They and ε are means over polarisations. The film is free-standing and has that mean ε, and the sunlight is AM1.5G. The sphere is far smaller than the wavelength, and a value for a range is a mean over photon energy.", "These are the figures of the magnetic order that is given, and can change much with that order. The plasma energy and colour can be far off if the moments are false.", "The lowest plasmon is taken as the first energy at which ε₁ rises through zero with an ε₂ under 2, or under 5 if that zero is sharp. The strongest peak of energy loss can lie far higher. Over 8 eV ε₁ often grazes zero, so the plasmon can be many eV wide, and another zero could have counted. Its energy hasn't been tested against measurement.", "The remaining notes are on the crystal's structure and ground state.", "r²SCAN can give a metal moments that are too large, or that the real one lacks, and can choose the wrong order."], "caution": "The crystal's structure or ground state is in some doubt; see the notes after the results.", "values": {"unscreened_plasma_energy_of_free_electrons_eV": 2.81, "least_unscreened_plasma_energy_over_polarisations_eV": 2.6, "polarisation_of_plasmon_and_onset": "across c", "lowest_plasmon_eV": 17.24, "interband_onset_eV": null, "reflectance_percent": {"450 nm": 50, "550 nm": 52, "633 nm": 56, "650 nm": 57}, "permittivity_at_633_nm": {"ε1": -1.8, "ε2": 21}, "interband_ε2": {"0.5 eV": 72, "0.75 eV": 49, "1 eV": 40, "1.25 eV": 34, "1.5 eV": 29, "2 eV": 20, "3 eV": 14, "5 eV": 9.8}, "plasmonic_quality_−ε1/ε2_at_633_nm": 0.08, "colour_CIELAB": {"L*": 78, "a*": 1, "b*": 3, "C*": 3}, "sunlight_absorbed_by_an_opaque_piece_percent": 42, "daylight_through_a_10_nm_film_percent": 24, "width_of_hyperbolic_range_eV": 0.0, "absorption_of_a_small_sphere_in_water_um2_per_um3": {"400 to 700 nm": 15, "700 to 1350 nm": 4.7}, "mean_interband_ε2_from_800_to_2500_nm": 42}, "structure": {"cell": {"a": 6.197, "c": 7.506}, "sites": [["Ti", "2a", 0, 0, 0], ["Ti", "8f", 0.25, 0.25, 0.25], ["Nb", "2b", 0, 0, 0.5], ["Sn", "4c", 0, 0.5, 0]], "relaxed_in": "r²SCAN", "starting_structure": "a calculated one from the Alexandria database"}, "ground_state": {"method": "r²SCAN", "program": "dft", "energy_above_hull_meV_per_atom": 40, "magnetic_order": "ferromagnetic"}, "notes_on_the_results": {"notes": ["The free electrons' plasma energy is 2.81 eV (2.9 across c and 2.6 along c). The plasmon is given for light polarised across c, where the crystal conducts best. That polarisation's ε₁ first rises through zero at 1.29 eV, but with an ε₂ of 29 that is too damped to count as a plasmon. The lowest zero that is sharp, or has little loss, is the plasmon at 17.24 eV.", "For light polarised across c, the ε₂ of the transitions between bands is already over 1 at 0.3 eV, the lowest energy that is looked at, so no onset is given. A clear window, in which it stays under 1 just above the plasmon, is looked for only where the plasmon lies under 5 eV.", "The absorption of a small sphere of it in water has no strong, clear peak between 0.5 and 5 eV, but rises to 50 μm² per μm³ by 5 eV. The sphere's plasmon needs ε₁ near −3.5 and a small ε₂.", "From 0.37 eV to 1.86 eV, ε₁ is negative for one polarisation and positive for another, and that is the widest of several such stretches. But to count as hyperbolic it has to be larger in size than ε₂ in both, and no such range is 0.05 eV wide. Within that stretch it comes nearest at 0.60 eV, where ε is −14 + 67i across c and 15 + 55i along c.", "The remaining notes are on the crystal's structure and ground state.", "Another structure of this formula, one from OQMD in space group P-4m2, lies 11 meV per atom below the crystal."]}, "run_times": {"this_property": ["r²SCAN single point with independent-particle optics (8 atoms, 9×9×9 k-mesh, 125 bands, k·p interpolation between the k-points, spin-polarised): 2.9 min on 4 vCPUs (Intel Xeon)."]}}